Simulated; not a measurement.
{"formula": "Bi4SnS7", "space_group": "P-3m1", "property": "point defect", "of": {"defect": "S vacancy", "site": ["S", "2d", "1/3", "2/3", 0.9234]}, "method": {"name": "HSE06 supercell at one k-point, with the atoms held where r²SCAN+rVV10 left them after a search in PBEsol, and corrected for its size", "program": "VASP 6.6.1, with our DFT code for the band gap and the permittivities, and pydefect 0.10.1 for the correction", "known_error": "Seven anion vacancies' levels were 0.5 eV from measured ones on average."}, "notes": ["A shallow level's depth isn't the hybrid's own, since the model takes its mass and permittivity from the study in r²SCAN.", "The remaining notes are on the crystal's structure and ground state.", "The ground state's two gaps alone don't show whether spin–orbit coupling has inverted the bands.", "Without spin–orbit coupling, the gap in r²SCAN+rVV10 of a compound of Pb, Bi or Po can be far wider than the real one, as it is in PbTe and Bi₂Te₃.", "With spin–orbit coupling a gap in r²SCAN+rVV10 is usually too narrow, unless the bands are inverted, so it needn't be nearer the real one than the gap without."], "caution": "Some of these results are doubtful; see the notes after them.", "structure": {"cell": {"a": 4.027, "c": 22.076}, "sites": [["Bi", "2d", "1/3", "2/3", 0.1619], ["Bi", "2d", "1/3", "2/3", 0.4158], ["Sn", "1a", 0, 0, 0], ["S", "1b", 0, 0, 0.5], ["S", "2c", 0, 0, 0.2261], ["S", "2d", "1/3", "2/3", 0.6489], ["S", "2d", "1/3", "2/3", 0.9234]], "relaxed_in": "r²SCAN+rVV10", "starting_structure": "a calculated one, made by putting other elements into a structure from the Materials Project or the Crystallography Open Database and relaxing it with the learned potential PET-OMat"}, "values": {"host_band_gap_eV": 1.07, "stable_charges": [2, 1, 0], "further_charges_may_be_stable": true, "transition_levels": [{"charges": "+2/+1", "above_valence_band_eV": 1.07, "below_conduction_band_eV": 0.0, "kind": "shallow donor"}, {"charges": "+1/0", "above_valence_band_eV": 1.07, "below_conduction_band_eV": 0.0, "kind": "shallow donor"}]}, "ground_state": {"method": "r²SCAN+rVV10", "program": "our DFT code", "energy_above_hull_meV_per_atom": 42, "magnetic_order": "none"}, "notes_on_the_results": {"notes": ["Charges from +2 to 0 were calculated, in a supercell of 84 atoms whose images lie 10.7 Å apart. There, at one mean-value k-point, away from Γ, VASP relaxed nine defect structures with PBEsol, and then, with r²SCAN+rVV10, the best at each charge that the defect held. A relaxation stops, often at its first step in the second functional, once it is predicted to gain under 4 meV more in the first or 8 meV in the second, and that gain is counted. One that runs out of steps may have up to 50 meV left. The size correction (after Kumagai and Oba) uses a static permittivity taken as 13 to 124 by axis. In our DFT code's perturbation theory with r²SCAN a polar vibration is too near zero in frequency to fix the permittivity, and that vibration is taken as real and very soft. Of three sites it is on the one that is lowest at a charge of +2, by 0.15 and 0.70 eV in PBEsol. Its other charges were started only there, and on another site its levels may differ. Of the four sites that S has, only three were calculated.", "VASP then ran HSE06 on three of the defect's structures and on the perfect cell, with the atoms held. Those are the states that were stable in r²SCAN or might become so, and the hybrid hasn't tested any other charge. The valence-band top is the perfect cell's highest level, moved by r²SCAN's step from its k-point to the true top, and the gap of 1.1 eV is HSE06's by our DFT code. These values leave out spin–orbit coupling, which narrows the ground state's gap by 0.53 eV.", "As the Fermi level rises through the gap, the defect's charge goes from +2 to +1, then 0. (+2/+1) is shallow: no deeper state of its electron was found, and a hydrogen-like model with a calculated band mass of 0.27 free-electron masses binds it by under 0.01 eV. (+1/0) is shallow: no deeper state of its electron was found, and a hydrogen-like model with a calculated band mass of 0.27 free-electron masses binds it by under 0.01 eV. No negative state was found to be stable in the gap.", "Counting from the valence-band top, the study from r²SCAN+rVV10's energies, in the same gap, has (+2/+1) shallow, under 0.01 eV from the conduction-band bottom by a hydrogen-like model; (+1/0) shallow, under 0.01 eV from the conduction-band bottom by a hydrogen-like model.", "At a charge of +2, its 3 nearest Sn (at first 2.88 Å away) move about 0.05 Å inwards, and its 3 nearest Bi (at first 2.99 Å away) move about 0.05 Å inwards.", "No run was made at a negative charge, since the search stops where PBEsol shows no level of the defect's own for more electrons, so such a state isn't ruled out.", "The remaining notes are on the crystal's structure and ground state.", "Another structure of this formula, one built by analogy with a form of SnSb₄S₇, in space group P2_1/m, lies 16 meV per atom below the crystal."]}, "run_times": {"this_property": ["Our DFT code, r²SCAN single point, 2 runs (12 atoms): 9 s (36 k-points) and 13 s (162 k-points) on 4 vCPUs (AMD EPYC).", "Our DFT code, r²SCAN single point with band energies (12 atoms, 144 k-points, bands at 72 k-points): 9 s on 16 vCPUs (Intel Xeon).", "Our DFT code, r²SCAN single point with band energies (12 atoms, 144 k-points, bands at 31 k-points): 21 s on 4 vCPUs (AMD EPYC).", "Our DFT code, HSE06 single point with band energies (12 atoms, 98 k-points, bands at 2 k-points): 2.2 min on 16 vCPUs (Intel Xeon).", "Our DFT code, r²SCAN single point with band energies (12 atoms, 98 k-points, bands at 4 k-points): 12 s on 4 vCPUs (Intel Xeon).", "Our DFT code, r²SCAN DFPT Γ-point phonons, permittivity and Born charges with their ground state (12 atoms, 144 k-points, further k-points of its own for the field's response): 2.5 min on 16 vCPUs (Intel Xeon).", "Our DFT code, r²SCAN DFPT Γ-point phonons with their ground state (12 atoms, 288 k-points): 1.8 min on 16 vCPUs (Intel Xeon).", "pydefect, finite-size charge corrections, 13 runs: 2 to 8 s each on 4 vCPUs, summing to 49 s.", "Its runs, timed or not, include those on the perfect crystal, and the semilocal search for the defect's structures."]}}